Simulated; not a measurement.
{"formula": "PtP2O7", "space_group": "P-1", "property": "band gap", "method": {"name": "HSE06, without phonons or spin–orbit coupling, but for the values that name the coupling", "program": "dft", "known_error": "We have no test on such crystals, and in our tests on nine compounds of Pd, Pt or Ir without moments, none an oxide, fluoride or chloride, HSE06 missed the measured gap by 0.3 eV on average, either way."}, "notes": ["If this gap lies between the filled and the empty d levels of Pt, excitations within that shell can absorb light far below it.", "The change that spin–orbit coupling makes to the gap is from HSE06 made self-consistent with it.", "Coordinates of k are in the reciprocal axes of the conventional cell."], "structure": {"cell": {"a": 4.744, "b": 6.844, "c": 7.981, "alpha": 91.67, "beta": 91.98, "gamma": 107.39}, "sites": [["Pt", "1a", 0, 0, 0], ["Pt", "1h", 0.5, 0.5, 0.5], ["P", "2i", 0.0436, 0.6476, 0.2674], ["P", "2i", 0.3832, 0.7496, 0.8117], ["O", "2i", 0.107, 0.3271, 0.571], ["O", "2i", 0.1435, 0.8393, 0.1673], ["O", "2i", 0.18, 0.5245, 0.8514], ["O", "2i", 0.1957, 0.8958, 0.815], ["O", "2i", 0.323, 0.5843, 0.2967], ["O", "2i", 0.3767, 0.2216, 0.0497], ["O", "2i", 0.481, 0.7484, 0.6312]], "relaxed_in": "r²SCAN", "starting_structure": "a calculated one from the Open Quantum Materials Database"}, "values": {"band_gap_eV": 3.34, "gap_type": "indirect", "valence_top_at": "zone-boundary point k = (0.5, −0.5, 0)", "conduction_bottom_at": "Γ", "least_direct_gap_eV": 3.44, "least_direct_gap_at": "zone-boundary point k = (0.5, −0.5, 0)", "band_gap_with_spin_orbit_eV": 3.42, "least_direct_gap_with_spin_orbit_eV": 3.52}, "ground_state": {"method": "r²SCAN", "program": "dft", "energy_above_hull_meV_per_atom": 0, "band_gap_eV": 1.97, "band_gap_with_spin_orbit_eV": 2.02, "magnetic_order": "none"}, "run_times": {"this_property": ["HSE06 single point with band energies, 2 runs (20 atoms): 12 s (24 k-points, bands at 1 k-point) and 29 s (60 k-points, bands at 6 k-points) on 16 vCPUs (AMD EPYC).", "HSE06+SOC single point with band energies (20 atoms, 24 k-points, bands at 1 k-point): 1.9 min on 16 vCPUs (AMD EPYC).", "Together these used 41 vCPU-minutes."]}}